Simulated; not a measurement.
{"formula": "La2O3", "space_group": "P-3m1", "property": "point defect", "of": {"defect": "Y on La's site"}, "method": {"name": "HSE06 supercell at one k-point, with the atoms relaxed from where r²SCAN left them after a search in PBEsol, and corrected for its size, with r²SCAN's changes of energy in a larger supercell of 120 atoms", "program": "VASP 6.6.1, with our DFT code for the band gap and the permittivities, and pydefect 0.10.1 for the correction", "known_error": "This sort of defect wasn't checked systematically, but donors' levels deeper than 0.1 eV were 0.3 eV from measured ones on average, and anion vacancies' 0.5 eV; those tests had no larger supercell and no relaxation in the hybrid."}, "notes": ["Charges from +2 to −2 were calculated, in a supercell of 60 atoms whose images lie 10.0 Å apart. There, at one mean-value k-point, away from Γ, VASP relaxed 19 defect structures with PBEsol, and then, with r²SCAN, the best at each charge that the defect held. A relaxation stops, often at its first step in the second functional, once it is predicted to gain under 4 meV more in the first or 8 meV in the second, and that gain is counted. One that runs out of steps may have up to 50 meV left. The size correction (after Kumagai and Oba) uses a static permittivity of 26 to 27 by axis.", "VASP then relaxed the perfect cell and four of the defect's structures in HSE06, on the same lattice. The perfect cell's atoms moved by up to 0.01 Å, which gained 0.01 eV, and the defect's structures were given the same moves beforehand. The valence-band top is the perfect cell's highest level, moved by r²SCAN's step from its k-point to the true top. The gap of 5.28 eV is HSE06's by our DFT code on r²SCAN's structure, less the 0.01 eV by which relaxing narrowed it at the cell's k-point.", "The remaining notes are on the crystal's structure and ground state.", "The gap in r²SCAN is typically 20 to 30% too narrow, by our tests."], "caution": "Some of these results are doubtful; see the notes after them.", "structure": {"cell": {"a": 3.935, "c": 6.126}, "sites": [["La", "2d", "1/3", "2/3", 0.2461], ["O", "1a", 0, 0, 0], ["O", "2d", "1/3", "2/3", 0.6461]], "relaxed_in": "r²SCAN", "starting_structure": "a calculated one from the Materials Project"}, "values": {"host_band_gap_eV": 5.28, "stable_charges": null, "transition_levels": [{"charges": "+2/0", "above_valence_band_eV": null, "below_conduction_band_eV": null}, {"charges": "0/-2", "above_valence_band_eV": null, "below_conduction_band_eV": null}]}, "ground_state": {"method": "r²SCAN", "program": "our DFT code", "energy_above_hull_meV_per_atom": 0, "magnetic_order": "none"}, "notes_on_the_results": {"notes": ["With r²SCAN, VASP also relaxed the states that are stable or nearly so in a larger supercell, of 120 atoms whose images lie 13.6 Å apart, and corrected them likewise. That changed their energies by −0.12 eV at +2, +0.01 eV at +1, −0.01 eV at 0 and −0.04 eV at −2. HSE06 wasn't run in that cell, and its energies at those charges are given the same changes.", "As the Fermi level rises through the gap, the defect's charge seems to go from +2 to 0, then −2. (+2/0) isn't settled, and came out 0.96 eV above the valence-band top and 4.32 eV below the conduction-band bottom. It takes more than one electron at once (negative U), and there the charge +1 lies 0.52 eV higher. (0/−2) isn't settled: at a charge of −1, its hole might trap itself in so polar a crystal, and no distortion that would trap it was calculated. Whatever that state's energy, the charges 0 and −2 cross 5.00 eV above the valence-band top and 0.27 eV below the conduction-band bottom. The charge of 0 may not be stable at all, since the state at a charge of −1 may lie lower.", "Counting from the valence-band top, the study from r²SCAN's energies, in HSE06's gap of 5.29 eV on r²SCAN's structure, has (+2/0) at 0.81 eV.", "At a charge of 0, it has 7 O at 2.24 to 2.75 Å, where La had 7 O at 2.36 to 2.73 Å. At a charge of −2, it has 7 O at 2.19 to 2.77 Å, where La had 7 O at 2.36 to 2.73 Å. At a charge of +2, it has 6 O at 2.18 to 2.41 Å, where La had 7 O at 2.36 to 2.73 Å (of which 1 O is now 3.12 Å away), and lies 0.3 Å off the site, and 2 O atoms have moved 0.8 to 0.9 Å off their sites.", "The defect's own relaxation in HSE06 gained 0.02 eV at +2, 0.02 eV at +1, 0.02 eV at 0 and 0.02 eV at −2.", "Much of the conduction-band bottom lies on La, whose 4f levels r²SCAN misplaces, so the defect's levels are less sure than usual.", "An electron that might trap itself beside it wasn't sought. This Y has its usual valence at a charge of 0, so at −2 the last electrons may be trapped on the host's atoms beside it. This Y has no valence electron left to give once the defect's charge is 0, so at +2 the further holes are on the host's atoms, some of which may have formed a new bond. Only the nearest neighbours are listed, so longer bonds may be left out.", "HSE06 often makes so wide a gap too narrow, by a few tenths of an eV or, in the widest, by over 2 eV, so levels may lie further from one edge or both than is given, and one just inside the true gap may be missed."]}, "run_times": {"this_property": ["Our DFT code, r²SCAN single point (5 atoms, 144 k-points): 5 s on 4 vCPUs (AMD EPYC).", "Our DFT code, HSE06 single point with band energies (5 atoms, 75 k-points, bands at 7 k-points): 27 s on 16 vCPUs (AMD EPYC).", "Our DFT code, r²SCAN single point with band energies (5 atoms, 288 k-points, bands at 4 k-points): 5 s on 4 vCPUs (AMD EPYC).", "Our DFT code, r²SCAN DFPT Γ-point phonons, permittivity and Born charges with their ground state (5 atoms, 144 k-points, further k-points of its own for the field's response): 17 s on 4 vCPUs (AMD EPYC).", "pydefect, finite-size charge corrections, 31 runs: 2 to 4 s each on 4 vCPUs, summing to 70 s.", "Its runs, timed or not, include those on the perfect crystal, and the semilocal search for the defect's structures."]}}